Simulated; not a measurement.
{"formula": "Ba3Mn2RuO9", "space_group": "R3m", "property": "relaxed structure and formation energy", "method": {"name": "r²SCAN+U (U = 1.7 eV on Mn)", "program": "dft", "known_error": "On oxides and halides with a U in our tests, it missed measured formation enthalpies by 0.03 eV per atom and volumes by 1% on average. Its competing phases and elements may have used any of our builds. Put on one zero, their energies agreed within 0.13 meV per atom in nine of ten, but about one magnetic run in fifty ended in another state."}, "notes": ["A learned potential took the relaxation's first steps, and DFT finished it. No distortion of lower symmetry was looked for, except any that an order of spins or orbitals brings, so the crystal may be unstable against one.", "The hull is built from a list of measured and predicted phases of these elements, in the same method. Most of those were relaxed by a learned potential and then loosely by DFT, which in a few left the potential's cell as it was.", "The energies of the metals with a U, and of O₂, F₂ and Cl₂, each have a shift that is fitted to measured formation enthalpies.", "A label such as Ba1 counts that element's sites, in the structure's order.", "The formation energy is relative to bcc Ba, Mn's fitted energy, hcp Ru and O₂'s fitted energy.", "Our list of phases has no other structure of this formula, so none was compared.", "The relaxed crystal is itself among the listed phases, one from the Materials Project.", "Its gap is called direct or indirect in the zone of the magnetic cell, which is twice as large as the crystal's primitive cell and folds its bands.", "The calculation leaves out spin–orbit coupling, which is strong on Ru, and can change or remove the moments, and with them the order and any gap.", "r²SCAN+U can choose the wrong magnetic order, or give one to a crystal that really has none."], "caution": "Some of these results are doubtful; see the notes after them.", "values": {"formation_energy_eV_per_atom": -2.393, "energy_above_hull_meV_per_atom": 12, "band_gap_eV": 0.44, "gap_is_direct": false, "least_direct_gap_eV": 0.49, "density_g_per_cm3": 6.34, "volume_Å3_per_atom": 13.39, "magnetic_order": "antiferromagnetic", "kind_of_order_is_decided_in_this_method": false, "net_moment_μB_per_formula_unit": 0.0, "dimensions_of_bonding": 3, "is_polar": true, "nearest_neighbours_Å": {"Mn–O": 1.89, "Ru–O": 1.99, "Ba–O": 2.86}, "neighbours": {"Ba1, Ba2 and Ba3": "12 O at 2.86 to 3.02 Å", "Mn1 and Mn2": "6 O at 1.89 to 1.92 Å [MnO₆ octahedron, angles 82 to 96°]", "Ru": "6 O (3 at 1.99 and 3 at 2.00 Å) [RuO₆ octahedron, angles 81 to 94°]", "O1": "2 Mn at 1.89 and 1.92 Å (81° apart) and 4 Ba (2 at 2.87, 1 at 2.92 and 1 at 3.00 Å)", "O2 and O3": "1 Mn at 1.90 to 1.92 Å, 1 Ru at 1.99 to 2.00 Å (Mn–O–Ru 81 to 180°) and 4 Ba at 2.86 to 3.02 Å"}, "shortest_distances_of_other_pairs_Å": {"Mn–Mn": 2.48, "Mn–Ru": 2.54, "Ba–Mn": 3.45, "Ba–Ru": 3.47, "Ba–Ba": 3.97}, "lowest_mixture_of_other_formulas": [{"formula": "Ba2MnRuO6", "space_group": "C2/m", "share_of_atoms": 0.667, "formation_energy_eV_per_atom": -2.339, "structure_is_from": "the Materials Project"}, {"formula": "BaMnO3", "space_group": "P6_3mc", "share_of_atoms": 0.333, "formation_energy_eV_per_atom": -2.539, "structure_is_from": "the Materials Project"}], "energy_above_that_mixture_meV_per_atom": 12}, "structure": {"cell": {"a": 5.711, "c": 21.327}, "sites": [["Ba", "3a", 0, 0, 0], ["Ba", "3a", 0, 0, 0.217], ["Ba", "3a", 0, 0, 0.4371], ["Mn", "3a", 0, 0, 0.7204], ["Mn", "3a", 0, 0, 0.8366], ["Ru", "3a", 0, 0, 0.6014], ["O", "9b", 0.1466, 0.8534, 0.7776], ["O", "9b", 0.1706, 0.8294, 0.5508], ["O", "9b", 0.1831, 0.8169, 0.3302]], "relaxed_in": "r²SCAN+U (U = 1.7 eV on Mn)", "before_relaxation": {"source": "a calculated one from the Materials Project", "space_group": "R3m", "cell": {"a": 5.833, "c": 21.838}, "sites": [["Ba", "3a", 0, 0, 0], ["Ba", "3a", 0, 0, 0.2154], ["Ba", "3a", 0, 0, 0.4342], ["Mn", "3a", 0, 0, 0.718], ["Mn", "3a", 0, 0, 0.8355], ["Ru", "3a", 0, 0, 0.5986], ["O", "9b", 0.1493, 0.8507, 0.7723], ["O", "9b", 0.1648, 0.8352, 0.5517], ["O", "9b", 0.1841, 0.8159, 0.3273]]}}, "notes_on_the_results": {"notes": ["In a separate calculation of its elastic constants at 0 K, a strain lowered the structure's energy, so it came out mechanically unstable. These values are for it undistorted.", "Through its 12 O, Ba1 shares faces with 7 Ba, 4 Mn and 3 Ru, and corners with 9 Ba and 3 Mn. Through its 12 O, Ba2 shares faces with 8 Ba, 3 Mn and 3 Ru, and corners with 6 Ba and 6 Mn. Through its 12 O, Ba3 shares faces with 7 Ba, 6 Mn and 1 Ru, and corners with 9 Ba and 3 Ru. Through its 6 O, Mn1 shares faces with 6 Ba, 1 Mn and 1 Ru, and corners with 6 Ba. Through its 6 O, Mn2 shares faces with 7 Ba and 1 Mn, and corners with 3 Ba and 3 Ru. Through its 6 O, Ru shares faces with 7 Ba and 1 Mn, and corners with 3 Ba and 3 Mn.", "The magnetic order is in doubt, since the runs that ranked the orders may have filled the orbitals differently.", "In its magnetic order, a distortion strains the crystal by up to 0.7% and shifts atoms by up to 0.03 Å, which is averaged out in the structure that is given. Before that averaging, Ru has 6 O at 1.98 to 2.03 Å; Mn1 has 6 O (2 at 1.89, 2 at 1.90 and 2 at 1.93 Å).", "Occupations of the d shells' natural orbitals, out of 1 for each spin, with U = 1.7 eV on Mn: Mn1, majority 0.99 × 2, 0.98, 0.53, 0.49 and minority 0.34, 0.33, 0.15, 0.14 × 2; Mn2, majority 0.99 × 3, 0.48 × 2 and minority 0.31 × 2, 0.18, 0.16, 0.15.", "The electrons with a U may settle in several states, and this is the lowest that a search found in this cell.", "The crystal has moments on Ru, which has no U, and in our tests on such compounds the gap in r²SCAN+U was typically a third of HSE06's."]}, "run_times": {"relaxation_and_ground_state": ["r²SCAN+U single point, 21 runs: from 15 s (15 atoms, 108 k-points, light settings) to 46 s (15 atoms, 200 k-points, spin-polarised) on 4 vCPUs (AMD EPYC), summing to 10 min.", "r²SCAN+U single point, 20 runs (spin-polarised): from 12 s (15 atoms, 196 k-points, light settings) to 64 s (30 atoms, 100 k-points) on 16 vCPUs, summing to 8.7 min.", "r²SCAN+U search for the lowest filling of the orbitals, 2 runs (spin-polarised, light settings): 27 s (30 atoms, 9 k-points) and 89 s (15 atoms, 16 k-points) on 4 vCPUs (AMD EPYC).", "r²SCAN+U relaxation, 4 runs (spin-polarised): from 15 s (15 atoms, 108 k-points, 7 steps) to 67 s (30 atoms, 48 k-points, 6 steps) on 16 vCPUs (AMD EPYC), summing to 2.7 min.", "r²SCAN+U single point (15 atoms, 108 k-points, spin-polarised, light settings): 24 s on 4 vCPUs (AMD EPYC).", "r²SCAN+U single point, 2 runs (spin-polarised, light settings): 14 s (30 atoms, 50 k-points) and 26 s (15 atoms, 196 k-points) on 16 vCPUs (AMD EPYC).", "r²SCAN+U relaxation (15 atoms, 196 k-points, spin-polarised, 9 steps): 2.8 min on 16 vCPUs (AMD EPYC).", "r²SCAN+U single point with band energies, 2 runs (30 atoms, 100 k-points, spin-polarised): 70 s (bands at 40 k-points) and 2.0 min (bands at 121 k-points) on 16 vCPUs (AMD EPYC).", "Together these used 5.7 vCPU-hours."]}}